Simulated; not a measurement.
{"series": "CH3C(C)C(C)CH2* → CH2C(C)C(C)CH2* + H*, on the clean faces of conductors", "what_changes": "the face", "about": "These values are gathered from the members' own records, and the series may have further members that aren't given here. A pair of members is compared in the methods that have both. The methods disagree on it if two put it in opposite orders, each by more than any stated margin, and it's otherwise too close to tell if one is within that margin. Signs are counted likewise. A percentage is null where the mean size is within the margin. Agreement between methods doesn't show that they're right.", "quantities": [{"quantity": "the reaction's energy, in eV", "methods_and_checks": ["Plane-wave PAW DFT. rev-vdW-DF2 made the structures and vibrations, from starts that learned potentials proposed, and r²SCAN+rVV10, optB88-vdW and RPBE are single points on those structures. optB88-vdW is close kin to rev-vdW-DF2, so their agreement shows little, and RPBE has no dispersion, so it binds large fragments too weakly. A star marks what is adsorbed. Each fragment is alone in its cell on a clean face, where a film that grows is crowded and rough. Energies are electronic, with no zero-point energy unless they say so. Against 9 binding energies of H, O and small molecules on Ru, Rh and Ir, derived from measurements, the mean absolute error was 0.33 eV (29% of the mean size) in rev-vdW-DF2, 0.49 (43%) in r²SCAN+rVV10, 0.33 (29%) in optB88-vdW and 0.29 (25%) in RPBE. In rev-vdW-DF2, all of them were too strong. RPBE's error is mostly that of NH₃ and two alkanes, which it binds too weakly or not at all. In rev-vdW-DF2, 7 differences between them of over 0.2 eV (0.61 on average) were 25% off, and 100% had the right sign. So rev-vdW-DF2 missed our pass mark (0.2 eV and 25%, with differences under 50% off and 85% right in sign). Trends between faces are barely tested. No measured case had a halogen, a precursor or a large ligand, or was on Mo or a compound."], "members": [{"member": "Ru(0001)", "rev-vdW-DF2": -0.02, "r²SCAN+rVV10": -0.12, "optB88-vdW": 0.08, "RPBE": 0.23}, {"member": "Ru(10-15)", "rev-vdW-DF2": -0.15, "r²SCAN+rVV10": -0.23, "optB88-vdW": -0.09, "RPBE": 0.11}, {"member": "RuAl(110)", "rev-vdW-DF2": -0.16, "r²SCAN+rVV10": -0.29, "optB88-vdW": -0.08, "RPBE": 0.02}], "agreement": {"margin": 0.05, "all methods but RPBE": {"on_each_member's_sign": {"agree": 2, "disagree": 1}, "on_each_pair's_order": {"agree": 2, "disagree": 0, "too_close_to_tell": 1}}, "all methods": {"on_each_member's_sign": {"agree": 0, "disagree": 2, "too_close_to_tell": 1}, "on_each_pair's_order": {"agree": 2, "disagree": 0, "too_close_to_tell": 1}}, "r²SCAN+rVV10 against rev-vdW-DF2": {"on_each_member's_sign": {"agree": 2, "disagree": 0, "too_close_to_tell": 1}, "on_each_pair's_order": {"agree": 2, "disagree": 0, "too_close_to_tell": 1}, "mean_difference": -0.103, "mean_absolute_difference_as_percent_of_the_mean_size": 93.9, "mean_absolute_difference_in_changes_between_members_as_percent_of_their_mean_size": 35.7}, "optB88-vdW against rev-vdW-DF2": {"on_each_member's_sign": {"agree": 2, "disagree": 0, "too_close_to_tell": 1}, "on_each_pair's_order": {"agree": 2, "disagree": 0, "too_close_to_tell": 1}, "mean_difference": 0.08, "mean_absolute_difference_as_percent_of_the_mean_size": 72.7, "mean_absolute_difference_in_changes_between_members_as_percent_of_their_mean_size": 28.6}, "RPBE against rev-vdW-DF2": {"on_each_member's_sign": {"agree": 0, "disagree": 1, "too_close_to_tell": 2}, "on_each_pair's_order": {"agree": 2, "disagree": 0, "too_close_to_tell": 1}, "mean_difference": 0.23, "mean_absolute_difference_as_percent_of_the_mean_size": 209.1, "mean_absolute_difference_in_changes_between_members_as_percent_of_their_mean_size": 57.1}}}, {"quantity": "the barrier, as the rise from the reactants to the highest of them, the top and the products, in eV", "methods_and_checks": ["Plane-wave PAW DFT. rev-vdW-DF2 made the structures and vibrations, from starts that learned potentials proposed, and r²SCAN+rVV10, optB88-vdW and RPBE are single points on those structures. optB88-vdW is close kin to rev-vdW-DF2, so their agreement shows little, and RPBE has no dispersion, so it binds large fragments too weakly. A star marks what is adsorbed. Each fragment is alone in its cell on a clean face, where a film that grows is crowded and rough. Energies are electronic, with no zero-point energy unless they say so. Against 15 barriers of small molecules on Ru, Rh, Ir and NiAl, derived from measurements (three are those of functionals that match molecular beams, one of them RPBE), the mean absolute error was 0.41 eV (46% of the mean size) in rev-vdW-DF2, 0.50 (55%) in r²SCAN+rVV10, 0.35 (39%) in optB88-vdW and 0.16 (18%) in RPBE. On average rev-vdW-DF2 put the 7 from the gas 0.56 eV (77%) too low, the 5 splittings on the surface 0.29 eV (31%) too low and the 3 recombinations 0.28 eV (22%) too high. In rev-vdW-DF2, 29 differences between them of over 0.2 eV (0.87 on average) were 58% off, and 86% had the right sign. So rev-vdW-DF2 missed our pass mark (0.2 eV and 25%, with differences under 50% off and 85% right in sign). RPBE met it. Trends between faces are barely tested. No measured case had a halogen, a precursor or a large ligand, or was on Mo or a silicide."], "members": [{"member": "Ru(0001)", "rev-vdW-DF2": 0.9, "r²SCAN+rVV10": 0.86, "optB88-vdW": 1.0, "RPBE": 1.12}, {"member": "Ru(10-15)", "rev-vdW-DF2": 0.79, "r²SCAN+rVV10": 0.79, "optB88-vdW": 0.86, "RPBE": 1.03}, {"member": "RuAl(110)", "rev-vdW-DF2": 0.67, "r²SCAN+rVV10": 0.6, "optB88-vdW": 0.77, "RPBE": 0.83}], "agreement": {"margin": 0.05, "all methods but RPBE": {"on_each_member's_sign": {"agree": 3, "disagree": 0}, "on_each_pair's_order": {"agree": 3, "disagree": 0}}, "all methods": {"on_each_member's_sign": {"agree": 3, "disagree": 0}, "on_each_pair's_order": {"agree": 3, "disagree": 0}}, "r²SCAN+rVV10 against rev-vdW-DF2": {"on_each_member's_sign": {"agree": 3, "disagree": 0}, "on_each_pair's_order": {"agree": 3, "disagree": 0}, "mean_difference": -0.0367, "mean_absolute_difference_as_percent_of_the_mean_size": 4.7, "mean_absolute_difference_in_changes_between_members_as_percent_of_their_mean_size": 30.4}, "optB88-vdW against rev-vdW-DF2": {"on_each_member's_sign": {"agree": 3, "disagree": 0}, "on_each_pair's_order": {"agree": 3, "disagree": 0}, "mean_difference": 0.09, "mean_absolute_difference_as_percent_of_the_mean_size": 11.4, "mean_absolute_difference_in_changes_between_members_as_percent_of_their_mean_size": 13.0}, "RPBE against rev-vdW-DF2": {"on_each_member's_sign": {"agree": 3, "disagree": 0}, "on_each_pair's_order": {"agree": 3, "disagree": 0}, "mean_difference": 0.207, "mean_absolute_difference_as_percent_of_the_mean_size": 26.3, "mean_absolute_difference_in_changes_between_members_as_percent_of_their_mean_size": 34.8}}}]}